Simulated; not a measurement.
{"formula": "RbAgTeCl6", "space_group": "P312", "property": "electric field gradients and quadrupole couplings", "method": {"name": "r²SCAN+rVV10", "program": "dft", "known_error": "In our tests on 74 crystals, 83 quadrupole couplings of various elements lay typically 10% from the measured ones, and within 25% four times in five, though small ones can be far off."}, "notes": ["The gradients are for atoms at rest. Vzz is the tensor's principal value of largest size. A coupling is the size of eQVzz/h, for the isotope's tabulated quadrupole moment Q (Stone, IAEA, INDC(NDS)-0833, 2021).", "Spin–orbit coupling is left out, which can move the gradients at and beside Te. In our tests it moved some heavy elements' by next to nothing, and Bi's in Bi₂Se₃ by over half.", "The remaining notes are on the crystal's structure and ground state.", "r²SCAN+rVV10 puts Cu's and Ag's filled d levels too high, so such a compound's gap is typically 1 to 2 eV too narrow, and can close.", "With spin–orbit coupling a gap in r²SCAN+rVV10 is usually too narrow, so it needn't be nearer the real one than the gap without."], "structure": {"cell": {"a": 6.955, "c": 6.806}, "sites": [["Rb", "1a", 0, 0, 0], ["Ag", "1d", "1/3", "2/3", 0.5], ["Te", "1f", "2/3", "1/3", 0.5], ["Cl", "6l", 0.3825, 0.0191, 0.7176]], "relaxed_in": "r²SCAN+rVV10", "starting_structure": "a calculated one from the Alexandria database"}, "values": {"sites": {"Rb": {"Vzz_1e21_V_per_m2": -1.01, "asymmetry": 0.0, "isotope": "87Rb", "quadrupole_coupling_size_MHz": 3.26, "highest_NQR_line_MHz": 1.63}, "Ag": {"Vzz_1e21_V_per_m2": 1.45, "asymmetry": 0.0}, "Te": {"Vzz_1e21_V_per_m2": -0.37, "asymmetry": 0.0}, "Cl": {"Vzz_1e21_V_per_m2": 15.9, "asymmetry": 0.31, "Vzz_axis": "towards a neighbouring Te", "isotope": "35Cl", "quadrupole_coupling_size_MHz": 31.3, "highest_NQR_line_MHz": 15.9}}}, "ground_state": {"method": "r²SCAN+rVV10", "program": "dft", "energy_above_hull_meV_per_atom": 55, "magnetic_order": "none"}, "notes_on_the_results": {"notes": ["By Löwdin's projections, Cl's p orbital along the axis of Vzz holds 1.63 electrons, and the two across it 1.93 each on average. These counts move charge from anions to cations, so they compare only between sites with like neighbours, and to about 0.03 electron. In our tests such counts followed large changes of a gradient, but not always those of about 10%."]}, "run_times": {"this_property": ["r²SCAN+rVV10 single point with electric field gradients (9 atoms, 150 k-points): 29 s on 4 vCPUs (Intel Xeon).", "r²SCAN+rVV10 single point (9 atoms, 150 k-points): 36 s on 4 vCPUs (Intel Xeon).", "Together these used 4.3 vCPU-minutes."]}}